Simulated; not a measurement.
{"formula": "CdZnS2", "space_group": "P-4m2", "property": "point defect", "of": {"defect": "Zn on Cd's site"}, "method": {"name": "r²SCAN supercell at one k-point, searched from several starting structures in PBEsol, corrected for its size, and set against HSE06's band edges", "program": "VASP 6.6.1, with our DFT code for the band edges and the permittivity, and pydefect 0.10.1 for the correction", "known_error": "This sort of defect wasn't checked systematically, but donors' levels deeper than 0.1 eV were 0.4 eV from measured ones on average, and anion vacancies' 0.6 eV; formation energies were 0.5 eV off for Schottky and Frenkel pairs, nearly all in halides, and a like calculation of neutral oxygen vacancies was 0.8 eV off."}, "notes": ["Charges from +2 to −2 were calculated, in a supercell of 48 atoms whose images lie 10.5 Å apart. There, at one k-point, VASP relaxed 14 defect structures with PBEsol, and then, with r²SCAN, the best at each charge that the defect held. A relaxation stops, often at its first step in the second functional, once it is predicted to gain under 4 meV more in the first or 8 meV in the second, and that gain is counted. One that runs out of steps may have up to 50 meV left. The size correction (after Kumagai and Oba) uses a static permittivity of 8.8 to 9.1 by axis.", "An electron that might trap itself beside it wasn't sought. Only the nearest neighbours are listed, so longer bonds may be left out. HSE06 often makes so wide a gap too narrow, by a few tenths of an eV or, in the widest, by over 2 eV, so levels may lie further from one edge or both than is given, and one just inside the true gap may be missed. The edges' error also passes into the formation energies of charged states, and of those with a shallow or localised carrier.", "The remaining notes are on the crystal's structure and ground state.", "The gap in r²SCAN is typically 20 to 30% too narrow, by our tests."], "values": {"host_band_gap_eV": 2.54, "stable_charges": [0], "transition_levels": [], "formation_energy_with_fermi_level_at_valence_band_top_eV": {"+2": 0.74, "0": 0.0}, "formation_energy_with_fermi_level_in_mid_gap_eV": 0.0, "growth_for_these_energies": {"favours_the_defect": "most", "chemical_potentials_from_elements_at_0_K_eV": {"Zn": -0.34, "Cd": 0.0}, "in_equilibrium_with": ["the phases into which the crystal would decompose, in its place", "solid ZnS from the Materials Project"]}}, "structure": {"cell": {"a": 3.953, "c": 5.709}, "sites": [["Cd", "1a", 0, 0, 0], ["Zn", "1c", 0.5, 0.5, 0.5], ["S", "2g", 0, 0.5, 0.276]], "relaxed_in": "r²SCAN", "starting_structure": "a calculated one from the Materials Project"}, "ground_state": {"method": "r²SCAN", "program": "our DFT code", "energy_above_hull_meV_per_atom": 20, "magnetic_order": "none"}, "notes_on_the_results": {"notes": ["Aligned by the mean electrostatic potential, HSE06's valence-band top lies 0.42 eV below r²SCAN's, and its conduction-band bottom 0.20 eV above r²SCAN's, whose gap is 1.92 eV with the supercell's settings. Unless it is said below, a deep level stays put while those edges move, so its depth changes by that edge's shift.", "The defect is neutral at every Fermi level, with no level in the gap. No positive state was found to be stable in the gap (though the crossing (+2/0) lies only 0.37 eV inside the valence band).", "At a charge of 0, it has 4 S at 2.37 Å, where Cd had 4 S at 2.53 Å.", "At a charge of +2 it or the atoms near it can rearrange, but the best such structure that was found misses being stable by 0.74 eV where it comes nearest: it has 4 S at 2.24 to 2.45 Å, where Cd had 4 S at 2.53 Å, and lies 0.5 Å off the site, and 2 S atoms have moved 0.9 Å off their sites.", "These energies put the crystal 20 meV per atom above its competing phases, which is within the functional's error, so the chemical potentials are those at which those phases coexist.", "The remaining notes are on the crystal's structure and ground state.", "Another structure of this formula, one built by analogy in space group I-42d, lies 12 meV per atom below the crystal."]}, "run_times": {"this_property": ["Our DFT code, r²SCAN single point (4 atoms, 96 k-points): 2 s on 4 vCPUs (Intel Xeon).", "Our DFT code, HSE06 single point (4 atoms, 108 k-points): 6 s on 16 vCPUs (Intel Xeon).", "Our DFT code, r²SCAN single point with band energies (4 atoms, 216 k-points, bands at 4 k-points): 4 s on 4 vCPUs (Intel Xeon).", "Our DFT code, r²SCAN DFPT Γ-point phonons, permittivity and Born charges with their ground state (4 atoms, 150 k-points, 600-point k-mesh for the field's response in a reduced basis): 1.7 min on 4 vCPUs (Intel Xeon).", "pydefect, finite-size charge corrections, 15 runs: 2 to 4 s each on 4 vCPUs, summing to 40 s.", "Its runs, timed or not, include those on the perfect crystal, and any on an element, but not those behind its hull of competing phases."]}}